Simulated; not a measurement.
{"series": "Crystals of Ti with 1 ligand bound by 1 B and 3 C and 1 N, 3 ligands bound by 1 Cl", "what_changes": "the ligands, or the crystal's form", "about": "These values are gathered from the members' own records, and the series may have further members that aren't given here. A pair of members is compared in the methods that have both. The methods disagree on it if two put it in opposite orders, each by more than any stated margin, and it's otherwise too close to tell if one is within that margin. Signs are counted likewise. A percentage is null where the mean size is within the margin. Agreement between methods doesn't show that they're right.", "quantities": [{"quantity": "the static energy of sublimation, in kJ/mol", "methods_and_checks": ["Plane-wave PAW DFT in VASP 6.6.1, at 520 eV, without spin–orbit coupling. rev-vdW-DF2 relaxed the crystal, with its cell and in its starting symmetry unless a mode at Γ proved clearly unstable, and the free molecule. r²SCAN-D4, r²SCAN+rVV10 and, in all but the dearest crystals, PBE0-D4 are single points on those structures. The compound is taken to stay this crystal and to evaporate whole: melting, other crystal forms, the loss of a ligand and decomposition weren't calculated, so a value doesn't show that it can be sublimed. In a check against measurements, rev-vdW-DF2 met our marks for enthalpies and temperatures, but missed our mark for changes between like compounds. They're mostly halides, carbonyls, cyclopentadienyls and β-diketonates, with no amide or alkoxide. Some vibrations, single points and gases' shapes were redone after its first scores. On 69 measured crystals the enthalpy's mean error was 13% in rev-vdW-DF2, 13% in r²SCAN-D4, 19% in r²SCAN+rVV10 and 11% in PBE0-D4, with biases of +8%, +3%, +17% and +3%. Part of that is the measurements', as two of one compound differ by 13% on average, in the 39 that have several. In rev-vdW-DF2 the change between 92 like pairs was off by 14 kJ/mol (81% of its mean size), with the right sign in 40 of the 53 changes of 10 kJ/mol or more. On 29, the kelvins at which a measured pressure is reached were off by 8%, 12%, 8% and 12%, in that order of methods, and the pressures by a mean 1.0, 1.6, 1.0 and 1.7 powers of ten. For the 16 metal-organics, hypothetical packings included, log10 of the calculated pressure over the measured one averaged +1.2, +1.9, +0.1 and +2.4, and 9 M(acac)3's entropies of sublimation were 12 to 20% too high, which r²SCAN+rVV10's high enthalpies offset. Hypothetical packings were off by 24% in 25 enthalpies and 15% in 6 temperatures, in rev-vdW-DF2. The worst temperature, ZrBr4's, was off by -44%."], "members": [{"member": "Ti(C7H13BN)Cl3 in P2_1, COD 4086360", "rev-vdW-DF2": 101.5, "r²SCAN-D4": 88.8, "r²SCAN+rVV10": 103.2, "PBE0-D4": 89.8}, {"member": "Ti(C10H19BN)Cl3 in P2_1/c, COD 4086358", "rev-vdW-DF2": 119.0, "r²SCAN-D4": 102.6, "r²SCAN+rVV10": 120.4, "PBE0-D4": 102.8}], "agreement": {"margin": 2.0, "all methods": {"on_each_member's_sign": {"agree": 2, "disagree": 0}, "on_each_pair's_order": {"agree": 1, "disagree": 0}}, "r²SCAN-D4 against rev-vdW-DF2": {"on_each_member's_sign": {"agree": 2, "disagree": 0}, "on_each_pair's_order": {"agree": 1, "disagree": 0}, "mean_difference": -14.6, "mean_absolute_difference_as_percent_of_the_mean_size": 13.2, "mean_absolute_difference_in_changes_between_members_as_percent_of_their_mean_size": 21.1}, "r²SCAN+rVV10 against rev-vdW-DF2": {"on_each_member's_sign": {"agree": 2, "disagree": 0}, "on_each_pair's_order": {"agree": 1, "disagree": 0}, "mean_difference": 1.55, "mean_absolute_difference_as_percent_of_the_mean_size": 1.4, "mean_absolute_difference_in_changes_between_members_as_percent_of_their_mean_size": 1.7}, "PBE0-D4 against rev-vdW-DF2": {"on_each_member's_sign": {"agree": 2, "disagree": 0}, "on_each_pair's_order": {"agree": 1, "disagree": 0}, "mean_difference": -14.0, "mean_absolute_difference_as_percent_of_the_mean_size": 12.7, "mean_absolute_difference_in_changes_between_members_as_percent_of_their_mean_size": 25.7}}}]}